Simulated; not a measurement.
{"formula": "SrPdGa11", "space_group": "C2/m", "property": "plasma frequency and Fermi velocity", "method": {"name": "r²SCAN", "program": "The DFT code and BoltzTraP2 26.3.1", "known_error": "In our tests on 28 metals, its plasma frequencies missed the measured ones by 13% in the median and were mostly too high, most of all in the magnets Fe and FeSn, at 1.7 and 2.6 times the measured."}, "notes": ["BoltzTraP2 interpolated the bands from 5420 irreducible k-points. The sums over the Fermi surface are at 300 K, without spin–orbit coupling. The plasma frequency is Drude's, unscreened. All electrons are taken to have one mean free path λ, which isn't calculated. Correlations that make electrons heavier are left out."], "structure": {"cell": {"a": 5.198, "b": 12.309, "c": 8.132, "beta": 110.24}, "sites": [["Sr", "2a", 0, 0, 0], ["Pd", "2c", 0, 0, 0.5], ["Ga", "2d", 0, 0.5, 0.5], ["Ga", "4e", 0.25, 0.25, 0], ["Ga", "8j", 0.1137, 0.3869, 0.2411], ["Ga", "8j", 0.1677, 0.176, 0.3678]], "relaxed_in": "r²SCAN", "starting_structure": "a calculated one from the Alexandria database"}, "values": {"plasma_frequency_eV": 5.6, "rms_fermi_velocity_1e5_m_per_s": 8.56, "resistivity_times_mean_free_path_1e-16_ohm_m2": 14.5, "lowest_plasma_frequency_eV": 4.83, "highest_plasma_frequency_eV": 6.25, "resistivity_times_mean_free_path_along_best_axis_1e-16_ohm_m2": 12.1, "resistivity_times_mean_free_path_along_worst_axis_1e-16_ohm_m2": 17.6}, "ground_state": {"method": "r²SCAN", "program": "dft", "energy_above_hull_meV_per_atom": 132, "magnetic_order": "none"}, "notes_on_the_results": {"notes": ["The plasma frequency is 6.25 eV at 12° from [10−1], 5.62 at 14° from [101] and 4.83 along b, with a root mean square of 5.60. On their own k-mesh, these sums have 0.31 states per eV and atom at the Fermi level.", "The resistivity times λ is 12.1 × 10⁻¹⁶ Ω m² at 14° from [10−1], 14.9 at 12° from [101] and 17.6 along b, with a harmonic mean of 14.5."]}, "run_times": {"this_property": ["r²SCAN single point with band energies, 11 runs (13 atoms, 192 k-points): from 25 s (bands at 98 k-points) to 2.5 min (bands at 1,918 k-points) on 16 vCPUs (Intel Xeon), summing to 13 min.", "BoltzTraP2, band interpolation and Boltzmann transport, 4 runs (13 atoms, 7 bands): from 6 s (98 irreducible k-points) to 23 s (1,918 irreducible k-points) on 4 vCPUs (AMD EPYC), summing to 53 s.", "BoltzTraP2, band interpolation and Boltzmann transport (13 atoms, 7 bands, 5,420 irreducible k-points): 67 s on 32 vCPUs (Intel Xeon).", "Together these used 4.1 vCPU-hours."]}}